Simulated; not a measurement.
{"formula": "LaGaGe", "space_group": "Cc", "property": "electric field gradients and quadrupole couplings", "method": {"name": "r²SCAN", "program": "dft", "known_error": "In our tests on 74 crystals, 83 quadrupole couplings of various elements lay typically 10% from the measured ones, and within 25% four times in five, though small ones can be far off."}, "notes": ["The gradients are for atoms at rest. Vzz is the tensor's principal value of largest size. A coupling is the size of eQVzz/h, for the isotope's tabulated quadrupole moment Q (Stone, IAEA, INDC(NDS)-0833, 2021)."], "caution": "Some of these results are doubtful; see the notes after them.", "values": {"sites": {"La": {"Vzz_1e21_V_per_m2": -2.18, "asymmetry": 0.99, "isotope": "139La", "quadrupole_coupling_size_MHz": 10.9, "highest_NQR_line_MHz": 2.08}, "Ga": {"Vzz_1e21_V_per_m2": -4.21, "asymmetry": 0.5, "Vzz_axis": "at 82° to its shortest bond (to Ge)", "isotope": "69Ga", "quadrupole_coupling_size_MHz": 17.4, "highest_NQR_line_MHz": 9.06}, "Ge": {"Vzz_1e21_V_per_m2": -7.83, "asymmetry": 0.57, "isotope": "73Ge", "quadrupole_coupling_size_MHz": 37.1, "highest_NQR_line_MHz": 6.02}}}, "structure": {"cell": {"a": 6.216, "b": 6.202, "c": 7.902, "beta": 112.73}, "sites": [["La", "4a", 0, 0.1209, 0], ["Ga", "4a", 0.1037, 0.3998, 0.6653], ["Ge", "4a", 0.3995, 0.1149, 0.831]], "relaxed_in": "r²SCAN", "starting_structure": "a calculated one from the Alexandria database"}, "ground_state": {"method": "r²SCAN", "program": "dft", "energy_above_hull_meV_per_atom": 8, "magnetic_order": "none"}, "notes_on_the_results": {"notes": ["By Löwdin's projections, Ga's p orbital along the axis of Vzz holds 0.87 electrons, and the two across it 0.69 each on average. These counts move charge from anions to cations, so they compare only between sites with like neighbours, and to about 0.03 electron. In our tests an imbalance of under 0.2 electron followed the gradient poorly.", "At La and Ge, a coarser mesh of k-points may change the gradient by up to a quarter, or by 0.04 × 10²¹ V/m² where it is small.", "Where the asymmetry is near 1, Vzz's sign and axis say little.", "The remaining notes are on the crystal's structure and ground state.", "The crystal lies 8 meV per atom above another structure of this formula, one from Alexandria in space group P3m1."]}, "run_times": {"this_property": ["r²SCAN single point with electric field gradients, 2 runs (6 atoms): 29 s (1,400 k-points) and 67 s (3,087 k-points) on 16 vCPUs (Intel Xeon).", "r²SCAN single point (6 atoms, 700 k-points): 66 s on 4 vCPUs (Intel Xeon).", "Together these used 30 vCPU-minutes."]}}